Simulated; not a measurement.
{"conductor": "IrAl (CsCl type)", "space_group": "Pm-3m (221)", "shape": "a free-standing (110) film", "atoms_in_the_bare_cut's_repeat": "Al5Ir5", "cover_on_the_upper_face": "F", "nominal_thickness_nm_at_r²SCAN's_lattice": 1.06, "series": ["The (110) films of IrAl (CsCl type), with F on the upper face", "Covers on the 1.06 nm (110) film of IrAl (CsCl type)"], "about": "The ballistic conductance counts the channels that are open along the current, with the atoms at rest. It's the most that this perfect periodic structure could pass, with ideal contacts, and isn't a resistivity: a real line conducts far less once it's longer than a mean free path, and roughness can scatter its surface's states most.", "method": "Plane-wave PAW DFT in VASP, in r²SCAN, PBEsol, RPBE and PBEsol+SOC, at 450 eV, with the datasets F, Al and Ir, about 13 Å of vacuum and no dipole correction. The structure is r²SCAN's, and in PBEsol and RPBE it's scaled evenly to that method's own bulk volume, without being relaxed again. PBEsol+SOC adds spin–orbit coupling to PBEsol's converged potential, without further self-consistency. The self-consistent run, which gives the work function, has a Gaussian smearing of 0.06 eV, and k-points that span 60 Å or more. In its fixed potential we took the bands and their slopes at 1038 k-points in r²SCAN, on a mesh that is 2 times as fine near the Fermi level. Our own script then continued each level linearly across its cell of that mesh, found the chemical potential at 300 K, and averaged the number of open channels over the electrons' energies. The bulk's values are calculated likewise, along the same direction. The nominal thickness is that of a layer that holds the conductor's atoms at the bulk's mean volume for an atom. The adsorption energy is over the bare film and half of a molecule of F2, at 0 K and with no zero-point energy, so a negative one binds. 1 fΩ m² is 10⁻¹⁵ Ω m², and one quantum is 77.5 µS.", "structure_found_by": "It's a flat cut through the crystal. It keeps r²SCAN's bulk lattice along its plane, in the shortest repeat. PBEsol relaxed all its atoms, both as cut and from a shaken start with no symmetry. The shaken one ended no lower, to within 5 meV, so r²SCAN then relaxed the other. Longer repeats and other packings weren't searched, so it needn't be the lowest form, and a real film might reconstruct or break up. One F atom in each repeat was then set on the upper face at 6 places in turn, and the whole film was shaken and relaxed in PBEsol. Those ended up to 1.09 eV apart, and r²SCAN relaxed the lowest, in any symmetry that it nearly had and that cost it no energy. It did the same for the next that was over 0.02 eV higher, and this is the lower of the two. Other coverages, other orders and starts beneath the face weren't tried. The cover has one atom in each repeat of the bare film, or 7.9 per nm². It's perfectly ordered, so it changes the bands but scatters nothing. Its atoms lie 3.0 Å apart, in rows that are 4.2 Å apart and run at 0° to [001] and 90° to [1-10]. r²SCAN's relaxation has 0.1 eV of smearing, and k-points that span 40 Å or more. With those it also tried a start with parallel moments and one with mixed signs. No moment of 0.1 μB stayed that lowers the cell by 3 meV, so the final runs start with no spin.", "tests": "Our sums gave free electrons' exact conductance within 1% in one, two and three dimensions, but they can miscount at a node or a small gap, usually upwards, unless the mesh there is very fine. Several metals' bulk conductances are within about 1% of those that a second code, our DFT code, gave by another method, and CoSi's and CuAl2's within 3%. A finer mesh moved most tested bulks' by at most about 1%. In seven films, of Cu, Ru, Mo, NiAl, MoP, CoSi and NbAs, a cutoff of 600 eV, 5 Å more vacuum, denser k-points or a finer mesh for the bands moved r²SCAN's conductance by at most 1.1%, its excess energy by 0.4% and its work function by 0.03 eV (0.7%). ", "lab_check": "The conductance hasn't been checked against measurements. The work functions missed our check, on 24 clean faces of ten elements, in films of 1.5 nm or more, against Derry, Kern and Worth's recommended values (as arXiv:1902.07811 quotes them). On average r²SCAN's were 0.28 eV (5.9%) off, PBEsol's 0.20 eV (4.2%) and RPBE's 0.41 eV (8.7%), mostly too low, where our mark was 5%. Their changes between faces were 38 to 43% off, against a mark of 35%, though about 89% had the right sign.", "results": {"r²SCAN": {"ballistic_conductance_along": {"[001]": {"in_quanta_of_2e2_over_h_per_nm_of_width": 9.21, "per_area_of_the_cross_section_per_fOhm_m2": 0.674, "the_bulk's_per_fOhm_m2": 0.322, "over_the_bulk's": 2.09, "over_the_bare_film's": 0.852, "quanta_with_the_chemical_potential_shifted_by_eV": {"-0.2": 9.87, "-0.1": 9.56, "+0.1": 8.87, "+0.2": 7.96}, "conductivity_over_the_bulk's_if_all_states_had_one_lifetime": 1.98}, "[1-10]": {"in_quanta_of_2e2_over_h_per_nm_of_width": 4.95, "per_area_of_the_cross_section_per_fOhm_m2": 0.362, "the_bulk's_per_fOhm_m2": 0.306, "over_the_bulk's": 1.18, "over_the_bare_film's": 0.685, "quanta_with_the_chemical_potential_shifted_by_eV": {"-0.2": 5.44, "-0.1": 5.21, "+0.1": 4.66, "+0.2": 4.2}, "conductivity_over_the_bulk's_if_all_states_had_one_lifetime": 0.881}}, "density_of_states_at_the_chemical_potential_per_eV_and_atom_of_the_conductor": 0.264, "the_bulk's_density_of_states": 0.181, "mean_of_the_two_faces'_work_functions_eV": 5.63, "adsorption_energy_eV_per_atom": -3.58}, "PBEsol": {"lengths_scaled_by": 0.9989, "ballistic_conductance_along": {"[001]": {"in_quanta_of_2e2_over_h_per_nm_of_width": 9.37, "per_area_of_the_cross_section_per_fOhm_m2": 0.687, "the_bulk's_per_fOhm_m2": 0.343, "over_the_bulk's": 2.0, "over_the_bare_film's": 0.856, "quanta_with_the_chemical_potential_shifted_by_eV": {"-0.2": 9.99, "-0.1": 9.73, "+0.1": 8.83, "+0.2": 7.8}, "conductivity_over_the_bulk's_if_all_states_had_one_lifetime": 1.84}, "[1-10]": {"in_quanta_of_2e2_over_h_per_nm_of_width": 5.0, "per_area_of_the_cross_section_per_fOhm_m2": 0.367, "the_bulk's_per_fOhm_m2": 0.321, "over_the_bulk's": 1.14, "over_the_bare_film's": 0.67, "quanta_with_the_chemical_potential_shifted_by_eV": {"-0.2": 5.42, "-0.1": 5.17, "+0.1": 4.72, "+0.2": 4.19}, "conductivity_over_the_bulk's_if_all_states_had_one_lifetime": 0.8}}, "density_of_states_at_the_chemical_potential_per_eV_and_atom_of_the_conductor": 0.292, "the_bulk's_density_of_states": 0.194, "mean_of_the_two_faces'_work_functions_eV": 5.59, "adsorption_energy_eV_per_atom": -3.38}, "RPBE": {"lengths_scaled_by": 1.0122, "ballistic_conductance_along": {"[001]": {"in_quanta_of_2e2_over_h_per_nm_of_width": 9.27, "per_area_of_the_cross_section_per_fOhm_m2": 0.67, "the_bulk's_per_fOhm_m2": 0.345, "over_the_bulk's": 1.94, "over_the_bare_film's": 0.863, "quanta_with_the_chemical_potential_shifted_by_eV": {"-0.2": 9.93, "-0.1": 9.6, "+0.1": 8.61, "+0.2": 7.63}, "conductivity_over_the_bulk's_if_all_states_had_one_lifetime": 1.75}, "[1-10]": {"in_quanta_of_2e2_over_h_per_nm_of_width": 4.91, "per_area_of_the_cross_section_per_fOhm_m2": 0.355, "the_bulk's_per_fOhm_m2": 0.321, "over_the_bulk's": 1.1, "over_the_bare_film's": 0.672, "quanta_with_the_chemical_potential_shifted_by_eV": {"-0.2": 5.36, "-0.1": 5.09, "+0.1": 4.59, "+0.2": 3.99}, "conductivity_over_the_bulk's_if_all_states_had_one_lifetime": 0.772}}, "density_of_states_at_the_chemical_potential_per_eV_and_atom_of_the_conductor": 0.311, "the_bulk's_density_of_states": 0.21, "mean_of_the_two_faces'_work_functions_eV": 5.44, "adsorption_energy_eV_per_atom": -3.15}, "PBEsol+SOC": {"lengths_scaled_by": 0.9989, "ballistic_conductance_along": {"[001]": {"in_quanta_of_2e2_over_h_per_nm_of_width": 9.17, "per_area_of_the_cross_section_per_fOhm_m2": 0.672, "the_bulk's_per_fOhm_m2": 0.326, "over_the_bulk's": 2.06, "over_the_bare_film's": 0.902, "quanta_with_the_chemical_potential_shifted_by_eV": {"-0.2": 9.73, "-0.1": 9.55, "+0.1": 8.42, "+0.2": 7.64}, "conductivity_over_the_bulk's_if_all_states_had_one_lifetime": 1.9}, "[1-10]": {"in_quanta_of_2e2_over_h_per_nm_of_width": 4.89, "per_area_of_the_cross_section_per_fOhm_m2": 0.359, "the_bulk's_per_fOhm_m2": 0.307, "over_the_bulk's": 1.17, "over_the_bare_film's": 0.942, "quanta_with_the_chemical_potential_shifted_by_eV": {"-0.2": 5.37, "-0.1": 5.11, "+0.1": 4.47, "+0.2": 3.9}, "conductivity_over_the_bulk's_if_all_states_had_one_lifetime": 0.869}}, "density_of_states_at_the_chemical_potential_per_eV_and_atom_of_the_conductor": 0.305, "the_bulk's_density_of_states": 0.198}}, "agreement_on_the_conductance_per_area": {"[001]": {"range_across_methods_as_percent_of_their_mean": 2, "it_is": "above the bulk's in every method"}, "[1-10]": {"range_across_methods_as_percent_of_their_mean": 3, "it_is": "above the bulk's in every method"}}, "inside_the_film": {"about": "In r²SCAN. The shares of the conductance along [001] weigh each state by its projections on the atoms' spheres, which favour d orbitals.", "layers": 5, "spacings_of_the_top_layers_in_the_bulk_and_here_A": [[2.117, 2.162], [2.117, 2.095], [2.117, 2.113]], "the_cover": {"atoms_per_nm2": 7.9, "height_over_the_conductor's_highest_atom_A": 1.36, "bonds_within_1.25_times_its_shortest_A": {"Al": [1.76]}, "percent_of_the_conductance": 1.3}, "percent_of_the_conductance_by_layer_from_the_top": [["AlIr", 19.9], ["AlIr", 17.9], ["AlIr", 13.7], ["AlIr", 18.5], ["AlIr", 28.6]]}, "structure_in_r²SCAN": {"repeat_A": [[2.994, 0.0, 0.0], [0.0, 4.2342, 0.0]], "currents'_directions": {"[001]": [1.0, 0.0, 0.0], "[1-10]": [0.0, 1.0, 0.0]}, "atoms_A": [["Al", 1.422, 2.22, 7.339], ["Ir", -0.075, 0.103, 7.547], ["Al", 1.424, 0.102, 9.536], ["Ir", -0.072, 2.215, 9.621], ["Al", 1.43, 2.224, 11.706], ["Ir", -0.069, 0.102, 11.678], ["Al", 1.428, 0.098, 13.791], ["Ir", -0.059, 2.224, 13.783], ["Al", 1.429, 2.277, 16.146], ["Ir", -0.082, 0.26, 15.751], ["F", 2.261, -1.212, 17.508]]}, "run_times": ["r²SCAN relaxation of a bulk crystal, in VASP, 2 runs (2 atoms): 14 to 30 s each on 16 vCPUs (AMD EPYC, Intel Xeon).", "r²SCAN bands of a bulk crystal, in VASP (2 atoms): 259 s on 16 vCPUs (AMD EPYC).", "PBEsol relaxation of a bulk crystal, in VASP, 2 runs (2 atoms): 6 to 9 s each on 16 vCPUs (AMD EPYC, Intel Xeon).", "PBEsol bands of a bulk crystal, in VASP (2 atoms): 107 s on 16 vCPUs (AMD EPYC).", "RPBE relaxation of a bulk crystal, in VASP, 2 runs (2 atoms): 5 to 11 s each on 16 vCPUs (Intel Xeon).", "RPBE bands of a bulk crystal, in VASP (2 atoms): 81 s on 16 vCPUs (AMD EPYC).", "PBEsol bands with spin–orbit coupling of a bulk crystal, in VASP (2 atoms): 202 s on 16 vCPUs (Intel Xeon).", "PBEsol relaxation of a film, in VASP, 10 runs (10 to 11 atoms): 48 to 1,038 s each on 16 vCPUs (AMD EPYC, Intel Xeon).", "r²SCAN relaxation of a film, in VASP, 3 runs (10 to 11 atoms): 339 to 1,073 s each on 16 vCPUs (AMD EPYC, Intel Xeon).", "r²SCAN single point of a film, in VASP, 7 runs (10 to 11 atoms): 181 to 1,009 s each on 16 vCPUs (AMD EPYC, Intel Xeon).", "r²SCAN bands of a film, in VASP, 2 runs (10 to 11 atoms): 1,462 to 6,125 s each on 16 vCPUs (AMD EPYC).", "r²SCAN single point of a bulk crystal, in VASP (2 atoms): 103 s on 16 vCPUs (AMD EPYC).", "PBEsol bands of a film, in VASP, 2 runs (10 to 11 atoms): 1,411 to 1,521 s each on 16 vCPUs (AMD EPYC, Intel Xeon).", "PBEsol single point of a bulk crystal, in VASP (2 atoms): 40 s on 16 vCPUs (AMD EPYC).", "RPBE bands of a film, in VASP, 2 runs (10 to 11 atoms): 768 to 1,225 s each on 16 vCPUs (AMD EPYC, Intel Xeon).", "RPBE single point of a bulk crystal, in VASP (2 atoms): 69 s on 16 vCPUs (AMD EPYC).", "PBEsol bands with spin–orbit coupling of a film, in VASP, 2 runs (10 to 11 atoms): 2,976 to 3,490 s each on 16 vCPUs (AMD EPYC).", "PBEsol relaxation of a film, in VASP, which ended unfinished, 2 runs (11 atoms): 1,125 to 2,090 s each on 16 vCPUs (AMD EPYC).", "r²SCAN relaxation of a molecule, in VASP, 2 runs (2 atoms): 22 to 31 s each on 16 vCPUs (AMD EPYC).", "r²SCAN single point of a molecule, in VASP (2 atoms): 42 s on 16 vCPUs (AMD EPYC).", "PBEsol single point of a film, in VASP (10 atoms): 114 s on 16 vCPUs (AMD EPYC).", "PBEsol relaxation of a molecule, in VASP, 2 runs (2 atoms): 6 to 47 s each on 16 vCPUs (AMD EPYC).", "PBEsol single point of a molecule, in VASP (2 atoms): 12 s on 16 vCPUs (AMD EPYC).", "RPBE single point of a film, in VASP (10 atoms): 101 s on 16 vCPUs (Intel Xeon).", "RPBE relaxation of a molecule, in VASP, 2 runs (2 atoms): 8 to 17 s each on 16 vCPUs (AMD EPYC).", "RPBE single point of a molecule, in VASP (2 atoms): 12 s on 16 vCPUs (AMD EPYC)."]}